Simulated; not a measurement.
{"material": "amorphous Si₉₀H₁₀ at 2.199 g/cm³", "family": "covalent amorphous films", "design": {"base": "Si", "second": "H", "second_percent": 10, "third": null, "third_percent": 0, "fourth": null, "fourth_percent": 0, "packing": 96}, "nominal_atomic_percent": {"H": 10.0, "Si": 90.0}, "method": "One cell of this glass, which learned potentials quenched from the melt and DFT then relaxed. One cell's values scatter about the glass's. Springs hindered gas molecules from forming while it was hot, and where there is Si they also hinder any O from bonding to C or H. The density is an input. So fast a quench leaves far more dangling bonds than a real film has, and the composition may really crystallise or unmix. VASP then calculated the cells in r²SCAN+rVV10 at one k-point, without spin. A cell counts as relaxed if no force is over 0.15 eV/Å. A learned potential proposes how the ions follow a strain or a field, and directions in which it slides are pinned. That can leave one cell's modulus a fifth too high. The moduli are Voigt's averages, an upper bound. Neighbours are counted within 0.4 Å of the sum of their covalent radii but not across four-membered rings, and their means are over the atoms other than hydrogen. The mean bond length averages each kind of bond's median, and leaves out bonds to hydrogen. The formation energy is from the elements' crystals and molecules, whose runs had their own cutoff and k-meshes, with no correction. The electrons' responses are plain r²SCAN's. The spectrum is of independent electrons on a finer mesh, with the empty bands raised by HSE06's shift. The index is at 633 nm, from ε∞ in a finite field, with that spectrum's dispersion. A defect's absorption can pull a cell's index below √ε∞.", "check_against_measurements": {"summary": "Against measurements on deposited films, at their measured densities, this method's mean error, and its root-mean-square error in a change, were: Young's modulus 15% high and 31% (9 cases, and 4 with no value); index 31% high and 76% (10 cases, and 7 with no value); dielectric constant κ 4% low and 23% (13 cases, and 1 with no value). Over amorphous materials of all sorts, they were 1% high and 2% for 50 bond lengths, and 1% high and 13% for 53 coordination numbers. The index did no better than predicting no change. No formation energy or thermal conductivity was compared.", "properties": {"Young's modulus": {"bar": "missed, with an error in a change of 31%, against a bar of 22% and 143% for predicting no change", "least_change_taken_as_resolved": "37%"}, "dielectric constant κ": {"bar": "missed, with an error in a change of 23%, against a bar of 15% and 40% for predicting no change", "least_change_taken_as_resolved": "27%"}, "mean bond length": {"bar": "missed, with an error in a change of 2.7% among films, against a bar of 2% and 22% for predicting no change", "least_change_taken_as_resolved": "4%"}, "mean coordination number": {"bar": "missed, with an error in a change of 13% (15% among films), against a bar of 10% and 69% for predicting no change", "least_change_taken_as_resolved": "17%"}}, "failed": {"refractive index": "an error in a change of 76%, against a bar of 3.5% and 18% for predicting no change"}}, "atoms_in_the_cell": {"H": 10, "Si": 96}, "density_g_per_cm3": 2.199, "youngs_modulus_gpa": 106.33, "mean_coordination": 3.99, "mean_bond_length_angstrom": 2.35, "formation_energy_ev_per_atom": 0.241, "pressure_gpa": 0.813, "static_dielectric_constant": 13.944, "refractive_index": 4.032, "bulk_modulus_gpa": 67.687, "shear_modulus_gpa": 42.938, "electronic_dielectric_constant": 12.856, "hse06_gap_between_levels_at_gamma_ev": 0.705, "failures": [], "structure_from_the_learned_potential": {"cubic_cell_side_angstrom": 12.69, "positions_angstrom": {"H": [[4.19, 8.814, 10.869], [1.285, 6.902, 10.04], [0.785, 9.879, 1.965], [2.129, 6.084, 0.777], [12.064, 8.126, 4.5], [3.184, 10.536, 12.301], [1.18, 8.305, 3.468], [0.134, 9.657, 11.87], [11.849, 7.156, 2.739], [0.54, 5.945, 11.721]], "Si": [[3.661, 3.708, 11.908], [4.05, 5.764, 8.332], [12.184, 0.112, 7.736], [9.451, 4.612, 6.979], [12.608, 11.087, 1.934], [10.366, 5.413, 10.149], [10.016, 11.989, 7.175], [5.565, 10.185, 3.88], [5.479, 8.12, 11.782], [8.441, 5.417, 11.541], [4.942, 4.675, 10.192], [8.514, 1.028, 6.566], [8.512, 12.686, 10.782], [0.902, 7.909, 7.034], [7.17, 7.01, 1.935], [5.59, 5.038, 6.777], [7.17, 3.186, 2.936], [3.424, 5.365, 1.008], [12.095, 11.899, 4.107], [6.095, 0.394, 11.204], [7.547, 0.084, 1.319], [1.522, 5.824, 6.036], [1.207, 8.225, 9.367], [0.037, 4.713, 4.65], [10.381, 10.534, 1.179], [5.726, 1.988, 4.275], [2.736, 8.949, 6.109], [4.03, 10.888, 0.795], [9.477, 2.848, 3.141], [9.035, 11.076, 9.132], [3.291, 6.108, 4.381], [5.333, 2.78, 6.414], [6.542, 8.548, 5.215], [12.411, 4.826, 11.187], [7.491, 7.164, 8.823], [3.428, 0.343, 1.445], [3.144, 2.365, 7.056], [6.813, 2.284, 0.858], [7.482, 5.031, 8.024], [5.559, 6.414, 4.953], [4.942, 7.29, 1.148], [9.213, 6.442, 4.491], [3.275, 9.313, 9.536], [11.8, 3.495, 0.391], [4.644, 11.814, 5.252], [6.779, 3.389, 9.571], [6.755, 1.698, 7.963], [0.578, 0.692, 11.453], [9.358, 8.885, 12.358], [10.273, 3.461, 8.799], [1.121, 0.236, 0.987], [11.411, 1.459, 3.599], [0.29, 2.205, 1.984], [6.179, 11.364, 0.024], [9.611, 12.538, 0.208], [2.212, 2.239, 10.639], [2.612, 8.27, 3.863], [11.643, 8.472, 5.881], [9.787, 7.369, 8.923], [2.118, 1.675, 5.053], [10.579, 10.571, 5.309], [9.455, 2.934, 5.468], [2.743, 11.209, 6.524], [6.408, 8.762, 7.551], [4.753, 1.794, 12.69], [9.076, 6.605, 0.668], [12.174, 2.447, 7.919], [10.287, 4.694, 1.721], [10.217, 9.288, 10.175], [11.12, 1.531, 12.046], [6.78, 10.487, 9.098], [11.247, 5.947, 3.371], [3.416, 0.948, 8.97], [9.522, 2.033, 10.463], [8.207, 8.304, 3.605], [0.428, 11.814, 9.674], [2.258, 4.464, 7.742], [4.126, 9.16, 2.355], [3.687, 4.243, 3.031], [5.605, 12.668, 9.014], [7.908, 3.182, 11.651], [7.15, 9.674, 11.497], [2.579, 11.468, 8.855], [10.129, 6.845, 6.635], [0.913, 12.509, 5.794], [7.4, 11.613, 3.34], [12.463, 9.711, 10.419], [6.447, 6.363, 10.72], [11.768, 2.811, 5.581], [9.301, 10.286, 3.324], [6.843, 0.145, 5.199], [3.837, 0.744, 3.747], [0.868, 3.67, 9.403], [4.197, 8.101, 7.79], [1.593, 3.37, 3.507], [7.21, 5.415, 3.614]]}}, "structure_relaxed_by_dft": {"cubic_cell_side_angstrom": 12.69, "positions_angstrom": {"H": [[4.171, 8.82, 10.846], [1.327, 6.875, 10.047], [0.831, 9.858, 1.923], [2.075, 6.074, 0.815], [12.098, 8.121, 4.511], [3.22, 10.604, 12.301], [1.146, 8.357, 3.505], [0.132, 9.624, 11.9], [11.847, 7.165, 2.733], [0.583, 5.94, 11.719]], "Si": [[3.629, 3.707, 11.911], [4.033, 5.77, 8.343], [12.205, 0.101, 7.75], [9.44, 4.606, 6.973], [12.641, 11.062, 1.939], [10.383, 5.402, 10.141], [10.035, 11.999, 7.176], [5.549, 10.184, 3.898], [5.518, 8.101, 11.812], [8.431, 5.42, 11.496], [4.92, 4.651, 10.188], [8.546, 1.046, 6.554], [8.495, 12.685, 10.803], [0.903, 7.909, 7.044], [7.141, 7.031, 1.903], [5.584, 5.05, 6.787], [7.129, 3.208, 2.919], [3.37, 5.342, 1.022], [12.099, 11.865, 4.113], [6.061, 0.36, 11.223], [7.595, 0.119, 1.335], [1.523, 5.814, 6.037], [1.214, 8.199, 9.379], [0.029, 4.717, 4.641], [10.391, 10.535, 1.181], [5.735, 2.002, 4.282], [2.746, 8.95, 6.116], [4.061, 10.903, 0.822], [9.44, 2.834, 3.11], [9.037, 11.087, 9.13], [3.285, 6.126, 4.386], [5.336, 2.786, 6.422], [6.554, 8.556, 5.203], [12.437, 4.824, 11.188], [7.493, 7.178, 8.836], [3.435, 0.356, 1.478], [3.147, 2.356, 7.054], [6.794, 2.298, 0.852], [7.479, 5.041, 8.026], [5.543, 6.434, 4.966], [4.868, 7.282, 1.148], [9.174, 6.447, 4.443], [3.296, 9.298, 9.51], [11.803, 3.495, 0.383], [4.66, 11.832, 5.27], [6.772, 3.391, 9.564], [6.782, 1.697, 7.96], [0.583, 0.689, 11.461], [9.382, 8.871, 12.344], [10.274, 3.454, 8.786], [1.126, 0.233, 1.001], [11.405, 1.445, 3.604], [0.286, 2.202, 1.987], [6.22, 11.358, 0.062], [9.639, 12.541, 0.199], [2.214, 2.231, 10.638], [2.586, 8.277, 3.872], [11.636, 8.45, 5.885], [9.788, 7.363, 8.922], [2.094, 1.688, 5.061], [10.567, 10.551, 5.33], [9.479, 2.954, 5.443], [2.765, 11.209, 6.552], [6.437, 8.759, 7.534], [4.733, 1.796, 0.004], [9.042, 6.588, 0.639], [12.174, 2.432, 7.904], [10.289, 4.692, 1.724], [10.228, 9.283, 10.15], [11.119, 1.548, 12.021], [6.787, 10.479, 9.083], [11.238, 5.954, 3.363], [3.44, 0.95, 8.973], [9.499, 2.039, 10.447], [8.195, 8.327, 3.566], [0.439, 11.798, 9.7], [2.251, 4.454, 7.75], [4.109, 9.166, 2.374], [3.714, 4.234, 3.044], [5.625, 12.661, 9.012], [7.897, 3.197, 11.651], [7.16, 9.69, 11.477], [2.596, 11.476, 8.891], [10.075, 6.847, 6.61], [0.929, 12.496, 5.8], [7.395, 11.614, 3.343], [12.472, 9.694, 10.442], [6.421, 6.35, 10.69], [11.782, 2.797, 5.572], [9.309, 10.299, 3.324], [6.865, 0.175, 5.188], [3.831, 0.768, 3.782], [0.857, 3.636, 9.394], [4.225, 8.083, 7.766], [1.59, 3.383, 3.5], [7.166, 5.433, 3.591]]}}, "run_times": ["melt and quenches on learned NEPs in LAMMPS, and an anneal on PET-MAD-S 1.6, 6 runs (105 to 111 atoms): 3,430 to 6,322 s each on 4 vCPUs (AMD EPYC).", "r²SCAN+rVV10 relaxation in VASP, 6 runs (105 to 111 atoms): 149 to 745 s each on 16 vCPUs (AMD EPYC, Intel Xeon).", "r²SCAN response to a field in VASP, 3 runs (105 to 111 atoms): 895 to 1,161 s each on 16 vCPUs (AMD EPYC, Intel Xeon).", "r²SCAN+rVV10 force constants in VASP, 3 runs (105 to 111 atoms): 380 to 665 s each on 16 vCPUs (AMD EPYC).", "r²SCAN+rVV10 elastic constants in VASP, 6 runs (105 to 111 atoms): 423 to 688 s each on 16 vCPUs (AMD EPYC, Intel Xeon).", "HSE06 levels in VASP, 4 runs (105 to 111 atoms): 68 to 520 s each on 16 vCPUs (AMD EPYC, Intel Xeon).", "r²SCAN optical spectrum in VASP, 4 runs (105 to 111 atoms): 216 to 339 s each on 16 vCPUs (AMD EPYC, Intel Xeon).", "r²SCAN response to a field in VASP, with no result: 63 s on 16 vCPUs (AMD EPYC)."]}